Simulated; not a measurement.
{"material": "amorphous Hf₅₈La₂₃Si₁₄Al₅ oxynitride with 50% N", "nominal_atomic_percent": {"Al": 2.01, "Hf": 23.31, "La": 9.24, "N": 29.9, "O": 29.9, "Si": 5.63}, "how_its_cells_were_made": "The learned potential PET-MAD-S 1.6 cooled 6 melts of about 98 atoms (starting temperature 4400 to 4500 K) at 97 to 99 K/ps, with its pressure corrected to DFT's, to 45% of their starting temperature, and then to 300 K in a few ps. VASP, in r²SCAN+rVV10 without spin, then relaxed each glass's atoms and volume at 0 K. Springs kept the hot anions from pairing. So fast a quench leaves more disorder than a real glass has, and the composition may really crystallise or unmix.", "cell": "Number 6 of 6. One cell's values scatter about the glass's.", "atoms_in_the_cell": {"Al": 2, "Hf": 24, "La": 9, "N": 31, "O": 30, "Si": 6}, "structure": {"method": "A learned potential's quench, last relaxed in r²SCAN+rVV10 by our DFT code.", "cubic_cell_side_angstrom": 11.187, "positions_angstrom": {"Al": [[3.34, 4.09, 3.16], [6.75, 4.87, 0.92]], "Hf": [[3.81, 2.25, 8.46], [8.88, 0.44, 2.63], [7.32, 5.66, 5.72], [5.31, 6.43, 3.34], [8.26, 8.65, 3.94], [0.49, 10.96, 10.8], [4.83, 5.76, 7.64], [3.55, 7.65, 5.5], [1.74, 3.89, 6.49], [3.93, 11.16, 6.3], [3.24, 1.31, 0.45], [9.08, 3.69, 10.61], [10.41, 8.81, 8.74], [7.09, 2.91, 3.26], [1.4, 6.48, 3.55], [8.82, 0.41, 9.95], [4.71, 3.02, 5.45], [0.88, 2.92, 9.7], [10.48, 7.21, 6.11], [9.17, 9.29, 0.94], [6.04, 10.86, 0.95], [8.51, 5.91, 8.59], [0.63, 0.45, 7.59], [9.07, 5.92, 2.93]], "La": [[6.89, 8.79, 7.37], [0.47, 10.0, 4.46], [0.59, 2.92, 2.13], [3.6, 5.01, 0.01], [7.51, 2.78, 7.57], [6.56, 7.68, 10.9], [0.13, 6.5, 0.19], [3.24, 9.21, 9.24], [3.18, 9.04, 2.13]], "N": [[10.71, 1.21, 9.42], [8.53, 7.0, 6.77], [11.02, 4.04, 11.17], [10.02, 7.57, 4.17], [2.98, 2.9, 10.27], [3.34, 5.97, 3.91], [1.92, 8.23, 4.48], [8.68, 10.44, 8.2], [5.48, 6.15, 1.26], [5.2, 0.98, 10.79], [6.86, 5.08, 7.72], [10.59, 9.25, 6.68], [0.94, 10.06, 8.97], [0.61, 5.59, 5.62], [8.03, 9.88, 5.51], [4.36, 1.13, 4.61], [9.35, 4.07, 8.7], [11.18, 3.02, 5.21], [8.62, 1.95, 4.14], [5.37, 6.46, 5.85], [3.06, 2.29, 2.28], [7.33, 6.75, 3.85], [10.96, 5.02, 3.07], [9.75, 0.17, 0.71], [10.18, 0.64, 6.17], [11.17, 6.98, 8.41], [2.87, 6.9, 7.41], [3.84, 3.95, 7.15], [7.75, 2.08, 10.19], [8.03, 4.26, 2.07], [1.7, 2.2, 7.77]], "O": [[2.45, 10.53, 0.11], [4.55, 9.29, 6.49], [7.07, 1.27, 2.03], [10.74, 8.98, 10.9], [9.09, 7.27, 1.36], [2.18, 6.72, 10.03], [7.63, 10.03, 10.9], [10.79, 0.97, 3.47], [5.61, 3.09, 9.11], [1.4, 4.72, 8.47], [9.78, 9.75, 2.84], [9.13, 4.89, 4.94], [7.79, 5.32, 10.66], [1.38, 7.5, 1.75], [3.64, 0.14, 8.34], [5.75, 3.51, 0.44], [1.18, 1.59, 0.24], [8.56, 7.8, 9.49], [4.77, 8.3, 3.66], [4.42, 0.07, 2.07], [6.72, 3.57, 5.36], [5.21, 1.6, 6.93], [2.29, 4.76, 1.83], [2.28, 10.98, 3.25], [2.78, 3.46, 4.75], [1.97, 10.98, 6.16], [5.32, 7.39, 8.97], [7.47, 9.83, 2.29], [4.96, 9.24, 0.33], [5.15, 3.96, 3.45]], "Si": [[6.08, 2.37, 10.5], [10.15, 1.74, 4.86], [1.6, 6.37, 8.46], [10.74, 4.57, 4.74], [3.49, 0.91, 3.21], [9.28, 10.41, 6.56]]}}, "density": {"method": "The volume that VASP's r²SCAN+rVV10 gave after the learned potential's quench.", "known_error": "It was 4% from the measured density (root mean square) in 45 oxide glasses and dense films.", "g_per_cm3": 7.91}, "thermal_conductivity": {"method": "Calculated by the harmonic theory of Allen and Feldman, in r²SCAN+rVV10 without spin, by our plane-wave PAW DFT code. That relaxed the cell's atoms again at its volume, to 0.003 eV/Å, and found its force constants by perturbation theory, at 500 eV and Γ. They were interpolated to 4×4×4 wavevectors, with the long-ranged forces of the Born charges. A mode's diffusivity sums its couplings to the others by the heat flux, and we gave that sum's delta function a Gaussian's standard deviation of 1.1 meV, which is four spacings of the lower half of the modes. The modes have Bose–Einstein statistics, and the structure is frozen at every temperature. Anharmonicity, the long free paths of sound waves, any electrons' heat and a film's interfaces are left out.", "known_error": "It usually reads low, and it failed its check on films. For about 55 bulk oxide glasses at room temperature, it gave a median 0.8 of the measured value, and 0.65 to 1.1 for eight in ten. About a quarter of those were measured as diffusivities, which we multiplied by our own heat capacities. For 19 oxide and nitride films the median was 0.8 too, but that range was 0.5 to 1.6, and it predicted the changes between one laboratory's films no better than assuming none. In–Zn and In–Ga–Zn oxides read 0.45 to 0.75, and no oxide of Hf or Zr could be checked. Other temperatures are nearly unchecked, and the cold values can be much lower still, as Si₃N₄'s was at 100 K.", "at_300_k_w_per_m_k": 0.672, "along_x_y_and_z_at_300_k_w_per_m_k": [0.659, 0.694, 0.663], "by_temperature_w_per_m_k": {"100 K": 0.341, "150 K": 0.459, "200 K": 0.552, "250 K": 0.621, "300 K": 0.672, "400 K": 0.736, "500 K": 0.772, "600 K": 0.794}}, "dielectric_response": {"method": "Perturbation theory in r²SCAN+rVV10 by our DFT code, on a shifted 2×2×2 mesh, with the ions' part from the harmonic modes at Γ. One soft mode can dominate that part in a cell.", "known_error": "These weren't themselves checked against measurements. In 356 oxide cells both constants were a median 2% above those of a method in VASP, whose static constant erred by about 25% against measured oxides. That one was 1.6 to 1.8 times too high for five of nine films with much La or Zr, and only 0.4 to 0.6 of the four highest measured constants, those of Nb₂O₅, SrTa₂O₆, LaLuO₃ and a bismuth borate.", "electronic_dielectric_constant": 5.32, "static_dielectric_constant": 21.4, "mean_born_charges_e": {"Al": 2.87, "Hf": 4.54, "La": 4.3, "N": -3.09, "O": -2.57, "Si": 3.27}}, "run_times": ["r²SCAN+rVV10 relaxation, perturbation theory with a field and Allen–Feldman sums in our DFT code (102 atoms): 818 s on 16 vCPUs (AMD EPYC)."]}